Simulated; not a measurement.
{"formula": "Zr5Te4", "space_group": "I4/m", "property": "Raman spectrum", "method": {"name": "harmonic modes at Γ, from force constants by perturbation theory in r²SCAN", "program": "The DFT code, with our own scripts for the modes and their symmetries", "known_error": "In our tests on 8 metals, half of 23 measured Raman lines were met within 2.1%, but three were 13 to 15% off."}, "notes": ["The lines' areas aren't calculated.", "The k-points can move a metal's low modes far: in our tests a denser mesh raised one by half in one metal, and made a large imaginary one real in another.", "The values leave out spin–orbit coupling."], "caution": "Some of these results are doubtful; see the notes after them.", "values": {"lines_allowed_by_symmetry": 10, "strongest_line_cm-1": null, "strongest_line_percent_of_area": null, "strongest_line_efficiency_1e-9_per_cm_per_sr": null, "total_efficiency_1e-9_per_cm_per_sr": null, "lines": [{"frequency_cm-1": 74, "symmetry": "Bg", "kinetic_energy_and_motion": "Te 74%, Zr 26%"}, {"frequency_cm-1": 78, "symmetry": "Ag", "kinetic_energy_and_motion": "Te 61%, Zr 39%"}, {"frequency_cm-1": 95, "symmetry": "Eg", "kinetic_energy_and_motion": "Te 75%, Zr 25%"}, {"frequency_cm-1": 120, "symmetry": "Bg", "kinetic_energy_and_motion": "Zr 86%"}, {"frequency_cm-1": 123, "symmetry": "Ag", "kinetic_energy_and_motion": "Te 91%"}, {"frequency_cm-1": 149, "symmetry": "Bg", "kinetic_energy_and_motion": "Te 85%, Zr 15%"}, {"frequency_cm-1": 173, "symmetry": "Ag", "kinetic_energy_and_motion": "Zr 76%, Te 24%"}, {"frequency_cm-1": 177, "symmetry": "Eg", "kinetic_energy_and_motion": "Zr 75%, Te 25%; stretches Zr–Te"}, {"frequency_cm-1": 192, "symmetry": "Bg", "kinetic_energy_and_motion": "Zr 73%, Te 27%; stretches Zr–Te"}, {"frequency_cm-1": 197, "symmetry": "Ag", "kinetic_energy_and_motion": "Zr 76%, Te 24%; stretches Zr–Te"}], "optical_modes_by_where_symmetry_allows_them": {"Raman": "4Ag + 4Bg + 2Eg", "infrared": "2Au + 4Eu", "neither Raman nor infrared": "2Bu"}}, "structure": {"cell": {"a": 10.862, "c": 3.882}, "sites": [["Zr", "2a", 0, 0, 0], ["Zr", "8h", 0.3091, 0.3691, 0], ["Te", "8h", 0.0529, 0.2794, 0]], "relaxed_in": "r²SCAN", "starting_structure": "a measured one from the Crystallography Open Database"}, "ground_state": {"method": "r²SCAN", "program": "dft", "energy_above_hull_meV_per_atom": 0, "magnetic_order": "none"}, "notes_on_the_results": {"notes": ["In r²SCAN the crystal has no gap, so any laser would be in resonance.", "A separate calculation of its harmonic spectrum, by frozen waves, found no imaginary mode at its own wavevectors."]}, "run_times": {"this_property": ["r²SCAN DFPT Γ-point phonons with their ground state (9 atoms, 375 k-points): 26 min on 16 vCPUs (AMD EPYC)."]}}